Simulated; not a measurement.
{"formula": "Sr6As3O2", "space_group": "I4/mmm", "property": "electric field gradients and quadrupole couplings", "method": {"name": "r²SCAN+rVV10", "program": "dft", "known_error": "In our tests on 74 crystals, 83 quadrupole couplings of various elements lay typically 10% from the measured ones, and within 25% four times in five, though small ones can be far off."}, "caution": "Some of these results are doubtful; see the notes after them.", "values": {"sites": null}, "structure": {"cell": {"a": 4.872, "c": 24.787}, "sites": [["Sr", "4e", 0, 0, 0.302], ["Sr", "8g", 0, 0.5, 0.083], ["As", "2a", 0, 0, 0], ["As", "4e", 0, 0, 0.1737], ["O", "4e", 0, 0, 0.3984]], "relaxed_in": "r²SCAN+rVV10", "starting_structure": "a calculated one from the Alexandria database"}, "ground_state": {"method": "r²SCAN+rVV10", "program": "dft", "energy_above_hull_meV_per_atom": 72, "magnetic_order": "none"}, "notes_on_the_results": {"notes": ["The gradients are for atoms at rest. Vzz is the tensor's principal value of largest size, in 10²¹ V/m², and η its asymmetry. C_Q is the size of eQVzz/h, for ⁷⁵As, which has spin 3/2 and Q = +311 mb (Stone, IAEA, INDC(NDS)-0833, 2021). A site's number counts its element's sites in the structure's order. None is given as a value, since a gradient at As didn't settle.", "At As1, Vzz = +6.65 along c and η = 0, so ⁷⁵As has C_Q = 50.0 MHz and its NQR line at 25.0 MHz.", "The gradient at As2 didn't settle, since its Vzz of about −0.05 changes by 0.11 on a coarser mesh of k-points.", "By Löwdin's projections, As1's p orbital along the axis of Vzz holds 1.24 electrons, and the two across it 1.38 each on average. These counts move charge from anions to cations, so they compare only between sites with like neighbours, and to about 0.03 electron. In our tests an imbalance of under 0.2 electron followed the gradient poorly.", "Vzz at other sites: Sr1 −11.4, Sr2 −9.86, O +0.30.", "At another element's site that isn't called unsure, a coarser mesh of k-points may change the gradient by up to a quarter, or by 0.04 × 10²¹ V/m² where it is small."]}, "run_times": {"this_property": ["r²SCAN+rVV10 single point with electric field gradients (11 atoms, 675 k-points): 13 s on 16 vCPUs (AMD EPYC).", "r²SCAN+rVV10 single point with electric field gradients (11 atoms, 288 k-points): 29 s on 4 vCPUs (AMD EPYC).", "r²SCAN+rVV10 single point (11 atoms, 288 k-points): 30 s on 4 vCPUs (AMD EPYC).", "Together these used 7.4 vCPU-minutes."]}}